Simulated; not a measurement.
{"formula": "Cd2Si2As3P", "space_group": "C2", "property": "piezoelectric response", "method": {"name": "r²SCAN, from the Berry phases and stresses of strained cells, the Born charges and the vibrations at Γ, at 0 K", "program": "dft", "known_error": "In our tests of r²SCAN on three crystals like wurtzite, d₃₃ was 2 to 20% from the measured one, and a soft crystal's coefficients, or those whose electrons' and atoms' parts largely cancel, can be much further off."}, "notes": ["The coefficients are the independent ones of one domain, in Voigt's notation, with x along a and y in the plane of a and b. e is for a held strain, and d for a free crystal.", "The remaining notes are on the crystal's structure and ground state.", "The gap in r²SCAN is typically 20 to 30% too narrow, by our tests."], "caution": "Some of these results are doubtful; see the notes after them.", "structure": {"cell": {"a": 12.241, "b": 5.881, "c": 5.842, "beta": 117.92}, "sites": [["Cd", "4c", 0.1211, 0, 0.8629], ["Si", "4c", 0.123, 0.5133, 0.3782], ["As", "2a", 0, 0.3008, 0], ["As", "4c", 0.2497, 0.7608, 0.2889], ["P", "2b", 0, 0.7117, 0.5]], "relaxed_in": "r²SCAN", "starting_structure": "a calculated one from the Open Quantum Materials Database"}, "values": {"largest_longitudinal_e_C_per_m2": 0.11, "largest_longitudinal_d_pC_per_N": 1.0, "largest_shear_d_pC_per_N": 3.2, "size_of_hydrostatic_d_pC_per_N": 0.3, "largest_longitudinal_g_mV_m_per_N": 8.7, "largest_thickness_coupling_k2_percent": 0.1, "largest_shear_thickness_coupling_k2_percent": 0.4, "largest_clamped_film_e31f_C_per_m2": 0.17, "largest_harvesting_figure_GPa": 0.2, "e_C_per_m2": {"e14": 0.12, "e16": 0.01, "e21": 0.12, "e22": -0.03, "e23": -0.15, "e25": -0.07, "e34": -0.05, "e36": -0.12}, "d_pC_per_N": {"d14": 2.6, "d16": 0.2, "d21": 1.5, "d22": -0.3, "d23": -1.5, "d25": -0.9, "d34": -1.0, "d36": -2.4}, "elastic_constants_GPa": {"C11": 117, "C12": 56.2, "C13": 38.4, "C22": 111, "C23": 53.3, "C33": 125, "C44": 45.9, "C55": 30.3, "C66": 49.9, "C15": -16.4, "C25": 2.7, "C35": 9.1, "C46": 1.4}}, "ground_state": {"method": "r²SCAN", "program": "dft", "energy_above_hull_meV_per_atom": 3, "magnetic_order": "none"}, "notes_on_the_results": {"notes": ["The longitudinal e is largest in size along (x, y, z) = (0.13, 0.61, 0.78), at −0.11 C/m². Of that, +0.69 comes from the electrons with the atoms held, and −0.80 from the atoms' shifts.", "A plate's most nearly longitudinal thickness vibration has a coupling k² of up to 0.1%, with the plate's normal along (x, y, z) = (0.07, 0.62, 0.78). Along it, the static permittivity with the cell held is 13.5, and the stiffness against stretching is 134 GPa. A shear thickness vibration's k² is up to 0.4%, with the normal along (x, y, z) = (−0.47, 0.70, 0.54).", "In a film that its substrate holds in the plane, the transverse coefficient e₃₁,f, which is the charge on its faces for a stretch in the plane, is up to 0.17 C/m² in size, with the film's normal along (x, y, z) = (0.90, 0.43, 0.00). The harvesting figure e₃₁,f²/ε is up to 0.2 GPa, with the normal along (x, y, z) = (0.90, 0.43, 0.00), where the film's relative permittivity is 13.2.", "In size, the largest longitudinal d is 1.0 pC/N, along (x, y, z) = (0.06, 0.61, 0.79). The largest voltage coefficient g of a plate with electrodes on its faces, which is d over the free crystal's permittivity, both along its normal, is 8.7 mV m/N, along (x, y, z) = (0.07, 0.61, 0.79). The largest shear coefficient of any cut is 3.2 pC/N in size, with the field along b, and the shear in the plane normal to the field. The hydrostatic coefficient, which is the polarisation that an equal pressure on all sides gives, is 0.3 pC/N in size. For a field along the polar axis, in whichever sense gives the larger result, the least of the three principal strain coefficients is −1.6 pC/N.", "The electrons' and the atoms' parts largely cancel, so e and the figures that follow from it are rough."]}, "run_times": {"this_property": ["r²SCAN DFPT Γ-point phonons, permittivity and Born charges with their ground state (8 atoms, 135 k-points, 320-point k-mesh for the field's response in a reduced basis): 6.2 min on 16 vCPUs (AMD EPYC).", "r²SCAN single point with Berry-phase polarisation, 6 runs (8 atoms, 6×6×6 k-mesh): 39 s to 1.8 min each on 4 vCPUs, summing to 7.0 min.", "r²SCAN single point with Berry-phase polarisation, 3 runs (8 atoms, 6×6×6 k-mesh): 19 to 36 s each on 16 vCPUs, summing to 82 s.", "Together these used 2.5 vCPU-hours."]}}